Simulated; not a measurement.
{"property": "binding of a point defect to a dislocation", "host": "Ge", "host_structure": "diamond-cubic", "dislocation": "30° Shockley partial", "burgers_vector": "1/6⟨112⟩, 2.32 Å long", "line": "⟨110⟩", "glide_plane": "{111}", "form": "glide set, with its core atoms paired along the line", "defect": "Ag in place of Ge", "series": ["Substitutes for Ge, and its vacancy, at the 30° Shockley partial in Ge, by defect", "Ag in place of Ge at the dislocations of Ge, by dislocation", "Substitutional Ag at the 30° Shockley partial in diamond-cubic elements, by host"], "definition": "The defect's energy in the perfect crystal less that at its best place found at the core, each over the same cell without it, so that a positive value means attraction. The defect is defined by the atoms added and removed, and may take any shape. The main value has the Fermi level at the middle of each method's own gap, and on each side the charge that HSE06 makes stable there, among those found. The cores' own bands keep their filling.", "cell": "A periodic cell of 576 atoms, 16.1 Å long along the line, has two straight dislocations of opposite sign, joined by a ribbon of intrinsic stacking fault. Each lies 19 Å from the nearest other, and the cell was strained to cancel its mean stress, except along the line. One dislocation takes the defect.", "method": "Plane-wave PAW DFT in our DFT code, at 0 K, with no vibrations or spin–orbit coupling. Every run has a cutoff of 330 eV (the middle of its fade, and below the program's default for many elements), with our DFT code's larger frozen core for Ge, and Gaussian smearing of 0.01 eV. r²SCAN relaxed the structures, at its own lattice. The values in HSE06 and a dielectric-dependent r²SCAN hybrid (5.6% exact exchange, which is 1/ε∞ in r²SCAN) are single points on those. Each supercell's energy follows our DFT code's search for lower electronic states, magnetic ones included. The reference is a perfect supercell of 576 atoms with the same length along the line. Forces are under 0.02 eV/Å, at the k-point (¼, ¼, ¼). Charged cells have Kumagai and Oba's correction, with r²SCAN's static permittivity (a mean of 17.7), and the two cells are aligned by the potential at the atoms farthest from the cores. A charge counts only where our own test finds its carriers bound to the defect, and not spread through the cell or along a core. A carrier that only a hybrid's own relaxation would trap is missed.", "search": "At the core the learned potential PET-MAD made 79 relaxations, from unlike sites and from random leaps. At each charge of the main search another learned potential relaxed 59 starts. DFT relaxed 17 structures: the lowest of those and some sites picked for their strain or bonding, and at other charges its own lowest and some with a bond opened. The perfect crystal was searched likewise, with 10 in DFT.", "known_errors": "This kind of calculation missed its small check against measurements. In Si, r²SCAN binds neutral O 44% and neutral B 90% more strongly than measured, and neutral Au 53% more weakly, though measurements average over sites. A weaker check of sites, mostly against images of nitride alloys, passed with 9 of 10: in eight cases in GaN, AlN and diamond (four from one experiment) r²SCAN puts the solute on the observed side of the core, as its size alone would, and in GaN it picks the dislocation that gathers more Al, but not the one that gathers more Mg. Binding energies in other hosts, and the charge levels, are unchecked. In 15 repeats, a cell with 1.8 times the atoms changed r²SCAN's binding by 0.025 eV (3%) on average, and by up to 0.08 eV (20%) for a charged dopant in GaAs. In 5, a longer line changed it by 0.016 eV (1%) on average. In 29 random cases, two searches from different seeds, one twice as wide and neither with exchanges of atoms, gave main values within 0.05 eV in 25. For a vacancy and an interstitial in SiC they differed by 0.6 and 0.7 eV (19 and 66%). In 6 cases the energy at some charge differed by over 0.1 eV, so the other charges and the levels are less sure. On 67 bindings in 14 semiconductors, r²SCAN in VASP differed by 0.024 eV (2%) on average, and at most by 0.18 eV (43%), for Cu in InP. That leaves out five in which VASP ended in another spin state, and those in which it gave no value. In 58 tests of r²SCAN, PBEsol and RPBE on small cells, these settings gave forces within 0.5% of those at 600 eV with the default cores.", "doubts": ["Some of these results are doubtful; see the notes after them."], "charge": {"at_the_core": -1, "in_the_perfect_crystal": -1}, "binding_energy_eV": {"r²SCAN": 1.3, "HSE06": 1.45, "dielectric-dependent r²SCAN hybrid": 1.36}, "agreement": "All find attraction. They span 0.15 eV, or 11% of their mean size.", "by_charge": {"+3": {"r²SCAN at the core": "leaves holes in a band", "r²SCAN in the perfect crystal": "leaves holes in a band"}, "+2": {"r²SCAN at the core": "not calculated", "r²SCAN in the perfect crystal": "4 Ge at 2.49–2.50 Å, 1.0 μB, and metastable, as freeing carriers to a band gains 0.10 eV"}, "+1": {"r²SCAN at the core": "5 Ge at 2.48–3.08 Å, 0.0 μB, but not stable while the clean core is neutral, so the core itself may hold these carriers", "r²SCAN in the perfect crystal": "4 Ge at 2.48–2.50 Å, 0.0 μB"}, "0": {"r²SCAN at the core": "5 Ge at 2.48–3.08 Å, 1.0 μB, but not stable while the clean core is neutral, so the core itself may hold these carriers", "r²SCAN in the perfect crystal": "4 Ge at 2.48 Å, 1.0 μB"}, "−1": {"r²SCAN at the core": "4 Ge at 2.49–2.51 Å, 0.0 μB", "r²SCAN in the perfect crystal": "4 Ge at 2.46–2.47 Å, 0.0 μB", "binding_eV": {"r²SCAN": 1.3, "HSE06": 1.45}}, "−2": {"r²SCAN at the core": "leaves electrons in a band", "r²SCAN in the perfect crystal": "4 Ge at 2.44–2.46 Å, 1.0 μB"}, "−3": {"r²SCAN at the core": "not calculated", "r²SCAN in the perfect crystal": "4 Ge at 2.43 Å, 0.0 μB, and metastable, as freeing carriers to a band gains 0.23 eV"}}, "charge_levels": {"about": "Transitions between the charges that count, in eV above the perfect crystal's valence edge, so with no shallow, hydrogen-like ones. HSE06 has only the charges that r²SCAN makes stable, or nearly so, in or near its gap, at the core or in the crystal. The core's are given only within the window in which the clean core stays neutral, as judged by the clean array's bands and by opening a bond to trap two carriers.", "r²SCAN": {"crystal's_gap": 0.34, "in_the_perfect_crystal": {"+1/0": 0.04, "0/−1": 0.13}, "window": [0.09, 0.23], "at_the_core": "none found", "binding_eV_with_the_Fermi_level_at_the_window's_ends": [1.26, 1.3]}, "HSE06": {"crystal's_gap": 0.77, "in_the_perfect_crystal": {"+1/0": 0.1, "0/−1": 0.21, "−1/−2": 0.53, "−2/−3": 0.71}, "window": [0.11, 0.61], "at_the_core": "none found", "binding_eV_with_the_Fermi_level_at_the_window's_ends": [1.34, 1.36]}}, "by_place": {"about": "r²SCAN's binding at each unlike place that it relaxed, with the charge −1 there and in the perfect crystal.", "columns": ["x from the core's middle (Å)", "y", "the clean site's volume (% over the crystal's)", "nearest atoms", "binding (eV)"], "rows": [[2.1, -0.1, 8.5, "4 Ge at 2.49–2.51 Å", 1.3], [-1.9, 0.0, 8.5, "4 Ge at 2.48–2.51 Å", 1.13], [-0.1, 0.9, 1.7, "5 Ge at 2.47–3.03 Å", 0.62], [11.1, -9.1, 0.1, "4 Ge at 2.46–2.47 Å", 0.05, "between the dislocations"], [-1.1, 4.2, -4.8, "4 Ge at 2.43–2.48 Å", 0.02]]}, "structures_in_r²SCAN": {"about": "Of the main states. Atoms are given in Å from the guest, with z along the line, and at the core y normal to {111}. The crystal's nearest neighbours are 2.46 Å apart. A Löwdin charge depends on its basis, and suits only a comparison of the two places.", "clean_core": {"period_ang": 8.03, "in_8.03_ang_of_line": {"rings_of_3_4_5_or_7_atoms": {"5": 3}, "atoms_without_their_four_usual_neighbours": {}}, "shortest_and_longest_bonds_ang": {"Ge–Ge": [2.41, 2.57]}, "least_and_greatest_bond_angle_deg": [90, 126]}, "at_the_core": {"ang_from_the_core's_middle": 2.1, "side": "level with its middle", "clean_site's_Voronoi_volume_percent_over_the_crystal's": 8.5, "clean_site's_neighbours": {"Ge": 4}, "electron's_potential_energy_at_the_clean_site_over_the_far_atoms'_eV": -0.02, "nearest_atoms": "4 Ge at 2.49–2.51 Å", "ang_off_its_site": 0.03, "host_atoms_that_moved_over_0.3_bonds": 0, "Lowdin_charge_e": 0.73, "moment_added_to_the_cell_muB": 0.0, "charge_correction_eV": 0.04, "atoms": ["Ag 0.00 0.00 0.00", "Ge 1.30 0.71 -2.00", "Ge -0.37 -2.36 -0.70", "Ge -1.98 0.91 1.23", "Ge 1.28 0.98 1.93", "Ge 0.89 -3.21 1.35", "Ge -1.97 3.26 0.41", "Ge 0.17 0.01 3.90", "Ge 3.51 0.00 1.76", "Ge 1.41 3.21 -1.90", "Ge 0.24 -0.05 -4.12", "Ge 0.30 4.12 0.14", "Ge -0.20 -2.42 3.43", "Ge -4.15 -0.01 0.71", "Ge 3.57 -0.04 -2.25", "Ge 1.45 3.39 2.16", "Ge 0.92 -3.34 -2.54", "Ge -2.65 -3.28 -0.95", "Ge -2.00 1.04 3.73", "Ge 3.27 -2.47 1.53"]}, "in_the_perfect_crystal": {"nearest_atoms": "4 Ge at 2.46–2.47 Å", "ang_off_its_site": 0.04, "host_atoms_that_moved_over_0.3_bonds": 0, "Lowdin_charge_e": 0.73, "moment_added_to_the_cell_muB": 0.0, "charge_correction_eV": 0.05, "atoms": ["Ag 0.00 0.00 0.00", "Ge -2.26 -0.98 0.00", "Ge 0.18 2.45 0.00", "Ge 1.10 -0.77 -2.07", "Ge 1.09 -0.77 2.07", "Ge -1.08 3.24 -1.97", "Ge -3.41 -0.07 -1.97", "Ge -1.08 3.24 1.97", "Ge -3.42 -0.07 1.97", "Ge 1.16 -3.23 -2.02", "Ge 1.16 -3.24 2.02", "Ge 3.44 -0.02 2.02", "Ge 3.44 -0.02 -2.02", "Ge 0.03 -0.02 -4.09", "Ge 0.03 -0.02 4.10", "Ge -2.36 -3.39 0.00", "Ge 2.41 3.36 0.00"]}}, "notes_on_the_results": {"doubts": ["Our DFT code warned of gap_may_close in HSE06 and the dielectric-dependent r²SCAN hybrid."]}, "run_times": ["r²SCAN relaxation of the host alone in the dipole's cell, with a search for lower electronic states, in our DFT code (576 atoms): 397 s on 32 vCPUs (AMD EPYC).", "a search of a defect's sites and shapes, with the learned potential PET-MAD, 2 runs (576 atoms): 231 to 313 s each on 16 vCPUs (AMD EPYC).", "r²SCAN relaxation of the defect in the dipole's cell, with a search for lower electronic states, in our DFT code, 17 runs (576 atoms): 37 to 85 s each on one H100.", "relaxations with a learned potential, and not DFT, 12 runs (576 atoms): 4 to 21 s each on one shared H100.", "HSE06 single point of the defect in the dipole's cell, with a search for lower electronic states, in our DFT code, 2 runs (576 atoms): 61 to 152 s each on one H100.", "HSE06 single point of the host alone in the dipole's cell, with a search for lower electronic states, in our DFT code (576 atoms): 48 s on one H200.", "r²SCAN relaxation of carriers that the clean core traps, in the dipole's cell, with a search for lower electronic states, in our DFT code, 2 runs (576 atoms): 408 to 462 s each on 32 vCPUs (AMD EPYC).", "dielectric-dependent r²SCAN hybrid single point of the defect in the dipole's cell, with a search for lower electronic states, in our DFT code (576 atoms): 77 s on one H100.", "dielectric-dependent r²SCAN hybrid single point of the host alone in the dipole's cell, with a search for lower electronic states, in our DFT code (576 atoms): 66 s on one H200.", "r²SCAN relaxation of the host alone in the perfect supercell, with a search for lower electronic states, in our DFT code (576 atoms): 359 s on 32 vCPUs (AMD EPYC).", "r²SCAN relaxation of the defect in the perfect supercell, with a search for lower electronic states, in our DFT code, 10 runs (576 atoms): 37 to 82 s each on one H100.", "HSE06 single point of the defect in the perfect supercell, with a search for lower electronic states, in our DFT code, 6 runs (576 atoms): 59 to 190 s each on one H100.", "HSE06 single point of the host alone in the perfect supercell, with a search for lower electronic states, in our DFT code (576 atoms): 46 s on one H200.", "dielectric-dependent r²SCAN hybrid single point of the defect in the perfect supercell, with a search for lower electronic states, in our DFT code (576 atoms): 75 s on one H100.", "dielectric-dependent r²SCAN hybrid single point of the host alone in the perfect supercell, with a search for lower electronic states, in our DFT code (576 atoms): 62 s on one H200."]}